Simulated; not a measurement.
{"formula": "NiPtP", "space_group": "Pmn2_1", "property": "relaxed structure and formation energy", "method": {"name": "r²SCAN", "program": "our DFT code", "known_error": "On compounds other than oxides and halides in our tests, it missed measured formation enthalpies by 0.06 eV per atom and volumes by 1.6% on average. Its competing phases and elements may have used any of our builds. Put on one zero, their energies agreed within 0.13 meV per atom in nine of ten, but about one magnetic run in fifty ended in another state."}, "notes": ["A learned potential took the relaxation's first steps, and DFT finished it. No distortion of lower symmetry was looked for, except any that an order of spins or orbitals brings, so the crystal may be unstable against one.", "The values with spin–orbit coupling rest on a further run, with no atom moved. All the others leave it out. In our tests on six compounds, our DFT code and VASP differed by 0.01 eV per atom on average in the coupling's effect on the formation energy.", "The hull is built from a list of measured and predicted phases of these elements, in the same method. Most of those were relaxed by a learned potential and then loosely by DFT, which in a few left the potential's cell as it was.", "In our tests the cohesive energies of 22 transition metals missed by 0.4 eV per atom on average, and a compound carries its elements' errors in proportion.", "The states at the Fermi level are averaged over about 0.1 eV.", "The formation energy is relative to ferromagnetic fcc Ni, fcc Pt and black P (measured enthalpies usually start from red P or else from white P, which lies higher).", "Our list of phases has no other structure of this formula, so none was compared."], "structure": {"cell": {"a": 3.464, "b": 5.847, "c": 4.002}, "sites": [["Ni", "2a", 0, 0.0364, 0], ["Pt", "2a", 0, 0.5905, 0.2755], ["P", "2a", 0, 0.2154, 0.4832]], "relaxed_in": "r²SCAN", "before_relaxation": {"source": "a calculated one from the Alexandria database", "space_group": "Pmn2_1", "cell": {"a": 3.468, "b": 5.892, "c": 4.057}, "sites": [["Ni", "2a", 0, 0.0392, 0], ["Pt", "2a", 0, 0.5931, 0.2804], ["P", "2a", 0, 0.2163, 0.482]]}}, "values": {"formation_energy_eV_per_atom": -0.448, "energy_above_hull_meV_per_atom": 69, "cohesive_energy_eV_per_atom": 5.02, "band_gap_eV": 0.0, "states_at_fermi_level_per_eV_per_atom": 0.37, "unenhanced_sommerfeld_coefficient_mJ_per_K2_per_mol_of_atoms": 0.88, "density_g_per_cm3": 11.67, "volume_Å3_per_atom": 13.51, "magnetic_order": "none", "formation_energy_with_spin_orbit_eV_per_atom": -0.429, "band_gap_with_spin_orbit_eV": 0.0, "states_at_fermi_level_with_spin_orbit_per_eV_per_atom": 0.4, "dimensions_of_bonding": 3, "is_polar": true, "nearest_neighbours_Å": {"Ni–P": 2.2, "Pt–P": 2.35}, "neighbours": {"Ni": "4 P (1 at 2.20, 2 at 2.27 and 1 at 2.32 Å), 4 Ni at 2.68 Å and 3 Pt (1 at 2.83 and 2 at 2.93 Å) [NiP₄ tetrahedron, angles 99 to 125°]", "Pt": "3 P (1 at 2.35 and 2 at 2.38 Å), 3 Ni (1 at 2.83 and 2 at 2.93 Å) and 4 Pt at 2.85 Å", "P": "4 Ni (1 at 2.20, 2 at 2.27 and 1 at 2.32 Å) and 3 Pt (1 at 2.35 and 2 at 2.38 Å)"}, "lowest_mixture_of_other_formulas": [{"formula": "Ni2PtP", "space_group": "Cmcm", "share_of_atoms": 0.667, "formation_energy_eV_per_atom": -0.454, "structure_is_by_analogy": true}, {"formula": "PtP2", "space_group": "Pa-3", "share_of_atoms": 0.188, "formation_energy_eV_per_atom": -0.794, "structure_is_from": "the Materials Project"}, {"formula": "Pt5P2", "space_group": "C2/c", "share_of_atoms": 0.146, "formation_energy_eV_per_atom": -0.445, "structure_is_from": "the Materials Project"}], "energy_above_that_mixture_meV_per_atom": 69}, "notes_on_the_results": {"notes": ["Through its 4 P, Ni shares edges with 4 Ni and 1 Pt, and corners with 4 Ni (Ni–P–Ni 99 to 125°) and 10 Pt. Through its 3 P, Pt shares an edge with 1 Ni, and corners with 10 Ni and 6 Pt (Pt–P–Pt 74 to 93°).", "No lower state came from starting with parallel or opposed spins."]}, "run_times": {"relaxation_and_ground_state": ["The learned potential PET-OMat, first guess at the structure, which DFT may not use (6 atoms): 11 s on 4 vCPUs (AMD EPYC).", "Our DFT code, r²SCAN single point, 12 runs: from 8 s (6 atoms, 360 k-points, light settings) to 59 s (12 atoms, 200 k-points, spin-polarised, light settings) on 4 vCPUs (Intel Xeon), summing to 6.0 min.", "Our DFT code, r²SCAN single point, 2 runs (12 atoms, spin-polarised, light settings): 16 s (210 k-points) and 24 s (180 k-points) on 16 vCPUs (Intel Xeon).", "Our DFT code, r²SCAN relaxation (6 atoms, 448 k-points, 8 steps): 88 s on 4 vCPUs (Intel Xeon).", "Our DFT code, r²SCAN relaxation (6 atoms, 1,080 k-points, 6 steps): 16 s on 16 vCPUs (Intel Xeon).", "Our DFT code, r²SCAN single point with band energies (6 atoms, 560 k-points, bands at 428 k-points): 25 s on 16 vCPUs (Intel Xeon).", "Our DFT code, r²SCAN single point with density of states (6 atoms, 315 k-points, 2,520-point k-mesh for the density of states): 24 s on 4 vCPUs (Intel Xeon).", "Our DFT code, r²SCAN+SOC single point with density of states (6 atoms, 315 k-points, 2,520-point k-mesh for the density of states): 46 s on 16 vCPUs (Intel Xeon).", "Together these used 66 vCPU-minutes."]}}